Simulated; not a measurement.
{"formula": "Ag2InAlTe4", "space_group": "I-4", "property": "point defect", "of": {"defect": "Ni on In's site"}, "method": {"name": "DD-RSH-CAM supercell at one k-point, with the atoms held where r²SCAN+rVV10 left them after a search in PBEsol, and corrected for its size", "program": "VASP 6.6.1, with our DFT code for the band gap and the permittivities, and pydefect 0.10.1 for the correction", "known_error": "Only four levels of V to Ni in semiconductors were checked, which were 0.5 eV from measured ones on average and up to 1.2."}, "notes": ["Charges from +3 to −3 were calculated, in a supercell of 48 atoms whose images lie 11.9 Å apart. There, at one mean-value k-point, away from Γ, VASP relaxed 31 defect structures with PBEsol, and then, with r²SCAN+rVV10, the best at each charge that the defect held. A relaxation stops, often at its first step in the second functional, once it is predicted to gain under 4 meV more in the first or 8 meV in the second, and that gain is counted. One that runs out of steps may have up to 50 meV left. The size correction (after Kumagai and Oba) uses a static permittivity of 10.6 to 10.9 by axis.", "VASP then ran DD-RSH-CAM on six of the defect's structures and on the perfect cell, with the atoms held. Those are the states that were stable in r²SCAN or might become so, and the hybrid hasn't tested any other charge. The valence-band top is the perfect cell's highest level, moved by r²SCAN's step from its k-point to the true top, and the gap of 1.8 eV is DD-RSH-CAM's by our DFT code. These values leave out spin–orbit coupling, which narrows the ground state's gap by 0.18 eV. DD-RSH-CAM's share of exact exchange falls from 100% at short range to 12% at long range, which is the inverse of the crystal's electronic permittivity, and is half way between at 0.4 Å.", "Where Ni has a partly filled d or f shell, its levels are less sure, since its structures and spins are r²SCAN's, and a hybrid too can misplace such a shell.", "Only the nearest neighbours are listed, so longer bonds may be left out.", "The remaining notes are on the crystal's structure and ground state.", "r²SCAN+rVV10 puts Cu's and Ag's filled d levels too high, so such a compound's gap is typically 0.6 to 1.1 eV too narrow, and can close.", "With spin–orbit coupling a gap in r²SCAN+rVV10 is usually too narrow, so it needn't be nearer the real one than the gap without."], "caution": "Some of these results are doubtful; see the notes after them.", "values": {"host_band_gap_eV": 1.84, "stable_charges": [0, -1], "transition_levels": [{"charges": "0/-1", "above_valence_band_eV": null, "below_conduction_band_eV": null}]}, "structure": {"cell": {"a": 6.407, "c": 12.401}, "sites": [["Ag", "2a", 0, 0, 0], ["Ag", "2c", 0, 0.5, 0.25], ["In", "2b", 0, 0, 0.5], ["Al", "2d", 0, 0.5, 0.75], ["Te", "8g", 0.2374, 0.2584, 0.8693]], "relaxed_in": "r²SCAN+rVV10", "starting_structure": "a calculated one, made by putting other elements into a structure from the Materials Project or the Crystallography Open Database and relaxing it with the learned potential PET-OMat"}, "ground_state": {"method": "r²SCAN+rVV10", "program": "our DFT code", "energy_above_hull_meV_per_atom": 0, "magnetic_order": "none"}, "notes_on_the_results": {"notes": ["A carrier is widely spread in the hybrid. In so small a cell its exchange with itself and the size correction then make its level too deep, so that isn't settled. In our tests such acceptors came out 0.15 to 0.35 eV deeper than measured.", "As the Fermi level rises through the gap, the defect's charge goes from 0 to −1. (0/−1) isn't settled, and came out 0.10 eV above the valence-band top and 1.74 eV below the conduction-band bottom. No positive state was found to be stable in the gap.", "Counting from the valence-band top, the study from r²SCAN+rVV10's energies, in HSE06's gap of 1.5 eV, has (0/−1) at 0.53 eV. That puts (0/−1) 0.99 eV below HSE06's conduction-band bottom.", "At a charge of −1, with two unpaired electrons and 95% of the atoms' spin on one Ni, it has 4 Te at 2.56 Å, where In had 4 Te at 2.80 Å. At a charge of 0, with three unpaired electrons and 66% of the atoms' spin on one Ni, it has 4 Te at 2.54 Å, where In had 4 Te at 2.80 Å.", "In DD-RSH-CAM some of the charge is in a band at a charge of +3, +2 and +1, so those are left out.", "At a charge of 0, DD-RSH-CAM leaves a force of 1.2 eV/Å, net of any in the perfect cell, on an atom, so that state might gain up to some tenths of an eV by relaxing. At a charge of 0 a carrier has a wide orbital, which in so small a cell gains up to 0.19 eV too much by exchange with itself, so it may be bound that much less."]}, "run_times": {"this_property": ["Our DFT code, r²SCAN DFPT permittivity and Born charges with their ground state (8 atoms, 5×5×5 k-mesh, 7×7×7 k-mesh for the density and further k-points of its own for the field's response): 92 s on 16 vCPUs (AMD EPYC).", "Our DFT code, RPA@r²SCAN dielectric matrix at one q-point with its ground state (8 atoms, 4 k-points, 1,062 empty bands, 150 eV screening cutoff): 36 s on 16 vCPUs (AMD EPYC).", "Our DFT code, DD-RSH-CAM single point (8 atoms, 75 k-points): 70 s on 16 vCPUs (AMD EPYC).", "Our DFT code, DD-RSH-CAM's screened stand-in single point with band energies (8 atoms, 75 k-points, bands at 3 k-points): 1.8 min on 16 vCPUs (AMD EPYC).", "Our DFT code, r²SCAN single point, 2 runs (8 atoms): 15 s (36 k-points) and 30 s (144 k-points) on 4 vCPUs (Intel Xeon).", "Our DFT code, r²SCAN single point with band energies, 3 runs (8 atoms): from 8 s (36 k-points, bands at 3 k-points) to 37 s (36 k-points, bands at 49 k-points) on 4 vCPUs, summing to 64 s.", "Our DFT code, HSE06 single point with band energies (8 atoms, 75 k-points, bands at 3 k-points): 99 s on 16 vCPUs (AMD EPYC).", "Our DFT code, r²SCAN DFPT Γ-point phonons, permittivity and Born charges with their ground state (8 atoms, 5×5×5 k-mesh, 7×7×7 k-mesh for the density and further k-points of its own for the field's response): 2.3 min on 16 vCPUs (AMD EPYC).", "pydefect, finite-size charge corrections, 39 runs: 2 to 3 s each on 4 vCPUs, summing to 98 s.", "Its runs, timed or not, include those on the perfect crystal, and the semilocal search for the defect's structures."]}}